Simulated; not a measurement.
{"formula": "Bi2Te3", "space_group": "Pnma", "property": "electric field gradients and quadrupole couplings", "method": {"name": "r²SCAN+rVV10", "program": "dft", "known_error": "In our tests on 74 crystals, 83 quadrupole couplings of various elements lay typically 10% from the measured ones, and within 25% four times in five, though small ones can be far off."}, "notes": ["The gradients are for atoms at rest. Vzz is the tensor's principal value of largest size. A coupling is the size of eQVzz/h, for the isotope's tabulated quadrupole moment Q (Stone, IAEA, INDC(NDS)-0833, 2021, and for Bi arXiv:2503.19488). A site's number counts its element's sites in the structure's order. The gradients are calculated with harder PAW data than usual, which can change the gradients at elements other than Bi by about a tenth.", "Spin–orbit coupling is left out, which can move the gradients at and beside Bi and Te. In our tests it moved some heavy elements' by next to nothing, and Bi's in Bi₂Se₃ by over half.", "The remaining notes are on the crystal's structure and ground state.", "The ground state's band edges weren't searched for again with spin–orbit coupling, so its gap with that may be too wide. The ground state's two gaps alone don't show whether spin–orbit coupling has inverted the bands.", "Without spin–orbit coupling, the gap in r²SCAN+rVV10 of a compound of Pb, Bi or Po can be far wider than the real one, as it is in PbTe and Bi₂Te₃.", "With spin–orbit coupling a gap in r²SCAN+rVV10 is usually too narrow, unless the bands are inverted, so it needn't be nearer the real one than the gap without."], "values": {"sites": {"Bi1": {"Vzz_1e21_V_per_m2": 8.4, "asymmetry": 0.68, "Vzz_axis": "at 56° to its shortest bond (to Te)", "isotope": "209Bi", "quadrupole_coupling_size_MHz": 85.7, "highest_NQR_line_MHz": 13.7}, "Bi2": {"Vzz_1e21_V_per_m2": -18.8, "asymmetry": 0.16, "Vzz_axis": "at 17° to its shortest bond (to Te)", "isotope": "209Bi", "quadrupole_coupling_size_MHz": 192, "highest_NQR_line_MHz": 31.9}, "Te1": {"Vzz_1e21_V_per_m2": 26.3, "asymmetry": 0.73}, "Te2": {"Vzz_1e21_V_per_m2": -10.2, "asymmetry": 0.07}, "Te3": {"Vzz_1e21_V_per_m2": -28.8, "asymmetry": 0.01}}}, "structure": {"cell": {"a": 13.095, "b": 4.35, "c": 12.324}, "sites": [["Bi", "4c", 0.0192, 0.25, 0.1681], ["Bi", "4c", 0.3538, 0.25, 0.9572], ["Te", "4c", 0.0574, 0.25, 0.6391], ["Te", "4c", 0.2156, 0.25, 0.3006], ["Te", "4c", 0.3706, 0.25, 0.5469]], "relaxed_in": "r²SCAN+rVV10", "starting_structure": "a guess, made by putting other elements into another crystal's structure, and relaxing or resizing it with learned potentials"}, "ground_state": {"method": "r²SCAN+rVV10", "program": "dft", "energy_above_hull_meV_per_atom": 48, "magnetic_order": "none"}, "notes_on_the_results": {"notes": ["By Löwdin's projections, Bi1's p orbital along the axis of Vzz holds 0.86 electrons, and the two across it 0.87 each on average; Bi2's p orbital along the axis of Vzz holds 0.91 electrons, and the two across it 0.86 each on average. These counts move charge from anions to cations, so they compare only between sites with like neighbours, and to about 0.03 electron. In our tests an imbalance of under 0.2 electron followed the gradient poorly.", "The remaining notes are on the crystal's structure and ground state.", "The crystal lies 48 meV per atom above another structure of this formula, a measured one (COD 9012064) in space group R-3m."]}, "run_times": {"this_property": ["r²SCAN+rVV10 single point with electric field gradients (20 atoms, 81 k-points, 800 eV cutoff): 75 s on 16 vCPUs (Intel Xeon).", "r²SCAN+rVV10 single point (20 atoms, 81 k-points): 43 s on 16 vCPUs (Intel Xeon).", "Together these used 31 vCPU-minutes."]}}